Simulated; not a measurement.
{"formula": "La2MgRh4As3", "space_group": "P-4m2", "property": "electric field gradients and quadrupole couplings", "method": {"name": "r²SCAN", "program": "dft", "known_error": "In our tests on 74 crystals, 83 quadrupole couplings of various elements lay typically 10% from the measured ones, and within 25% four times in five, though small ones can be far off."}, "notes": ["The gradients are for atoms at rest. Vzz is the tensor's principal value of largest size. A coupling is the size of eQVzz/h, for the isotope's tabulated quadrupole moment Q (Stone, IAEA, INDC(NDS)-0833, 2021). A site's number counts its element's sites in the structure's order."], "caution": "Some of these results are doubtful; see the notes after them.", "values": {"sites": {"La": {"Vzz_1e21_V_per_m2": 5.0, "asymmetry": 0.15, "isotope": "139La", "quadrupole_coupling_size_MHz": 24.9, "highest_NQR_line_MHz": 5.32}, "Mg": {"Vzz_1e21_V_per_m2": -0.24, "asymmetry": 0.0, "isotope": "25Mg", "quadrupole_coupling_size_MHz": 1.16, "highest_NQR_line_MHz": 0.349}, "Rh1": {"Vzz_1e21_V_per_m2": -4.3, "asymmetry": 0.0}, "Rh2": {"Vzz_1e21_V_per_m2": -1.68, "asymmetry": 0.0}, "Rh3": {"Vzz_1e21_V_per_m2": 13.5, "asymmetry": 0.06}, "As1": {"Vzz_1e21_V_per_m2": 1.04, "asymmetry": 0.0, "Vzz_axis": "along c", "isotope": "75As", "quadrupole_coupling_size_MHz": 7.83, "highest_NQR_line_MHz": 3.92}, "As2": {"Vzz_1e21_V_per_m2": -4.47, "asymmetry": 0.51, "Vzz_axis": "along c (towards a neighbouring Rh)", "isotope": "75As", "quadrupole_coupling_size_MHz": 33.6, "highest_NQR_line_MHz": 17.5}}}, "structure": {"cell": {"a": 4.149, "c": 10.834}, "sites": [["La", "2g", 0, 0.5, 0.2526], ["Mg", "1a", 0, 0, 0], ["Rh", "1c", 0.5, 0.5, 0.5], ["Rh", "1d", 0, 0, 0.5], ["Rh", "2g", 0, 0.5, 0.8541], ["As", "1b", 0.5, 0.5, 0], ["As", "2g", 0, 0.5, 0.63]], "relaxed_in": "r²SCAN", "starting_structure": "a calculated one from the Alexandria database"}, "ground_state": {"method": "r²SCAN", "program": "dft", "energy_above_hull_meV_per_atom": 41, "magnetic_order": "none"}, "notes_on_the_results": {"notes": ["By Löwdin's projections, As1's p orbital along the axis of Vzz holds 1.25 electrons, and the two across it 1.37 each on average; As2's p orbital along the axis of Vzz holds 1.21 electrons, and the two across it 1.17 each on average. These counts move charge from anions to cations, so they compare only between sites with like neighbours, and to about 0.03 electron. In our tests an imbalance of under 0.2 electron followed the gradient poorly.", "At La, Mg, Rh1, Rh2 and Rh3, a coarser mesh of k-points may change the gradient by up to a quarter, or by 0.04 × 10²¹ V/m² where it is small."]}, "run_times": {"this_property": ["r²SCAN single point with electric field gradients (10 atoms, 2,250 k-points): 32 s on 16 vCPUs (AMD EPYC).", "r²SCAN single point with electric field gradients (10 atoms, 968 k-points): 46 s on 4 vCPUs (AMD EPYC).", "r²SCAN single point (10 atoms, 486 k-points): 51 s on 4 vCPUs (AMD EPYC).", "Together these used 15 vCPU-minutes."]}}